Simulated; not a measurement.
{"formula": "Sr6CuAg", "space_group": "P-31c", "property": "Bader charges", "method": {"name": "r²SCAN, with Bader's analysis of the density", "program": "our DFT code", "known_error": "In our tests on over 100 crystals, our DFT code's and VASP's mean charges of an element differed by 0.01 e in the median, and by about 0.3 e at most, in perchlorates, where our DFT code's match a calculation with all the electrons."}, "notes": ["A Bader charge is not an oxidation state: in a salt it's usually smaller, and in an alloy it also counts how the atoms share the space.", "Our own script averages the atoms' charges, and gives any maximum of the density on a bond between two like atoms of a non-metal or metalloid to those atoms.", "Electrons between the atoms, as in an electride, count as an atom's unless the density has a maximum there."], "structure": {"cell": {"a": 7.643, "c": 14.545}, "sites": [["Sr", "12i", 0.0022, 0.3284, 0.6234], ["Cu", "2b", 0, 0, 0], ["Ag", "2c", "1/3", "2/3", 0.25]], "relaxed_in": "r²SCAN", "starting_structure": "a calculated one from the Alexandria database"}, "values": {"mean_charges_e": {"Sr": 0.85, "Cu": -2.66, "Ag": -2.45}, "mean_basin_volumes_Å3": {"Sr": 38.6, "Cu": 67.8, "Ag": 68.3}}, "ground_state": {"method": "r²SCAN", "program": "our DFT code", "energy_above_hull_meV_per_atom": 51, "magnetic_order": "none"}, "run_times": {"this_property": ["Our DFT code, r²SCAN single point with Bader charges (16 atoms, 150 k-points): 21 s on 16 vCPUs (Intel Xeon)."]}}